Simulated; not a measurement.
{"formula": "MgFeRh", "space_group": "P4/nmm", "property": "magnetic ground state among collinear orders", "method": {"name": "r²SCAN", "program": "dft", "known_error": "On metals of V to Ni other than oxides and halides in our tests, it told rightly whether a magnet has a net moment or is an antiferromagnet in 82 of 96, made strong magnets' net moments 14% too large on average, and gave moments to 13 of 22 that have no magnetic order. Its competing phases and elements may have used any of our builds. Put on one zero, their energies agreed within 0.13 meV per atom in nine of ten, but about one magnetic run in fifty ended in another state."}, "notes": ["The moments are spins alone, and a site's is that within a sphere whose radius is about 0.4 of its atom's shortest bond.", "Moments that are too large can reverse the polarisation's sign, as they do in iron.", "r²SCAN puts the magnetic metals Cr, Fe and Co too low in energy beside many of their compounds, so one that has been made can seem unstable, most of all where that element is among its competing phases.", "In our tests r²SCAN made most magnetic metals' net moments too large, a few by over half. A weak moment can be several times too large, and even a large one may not be real."], "caution": "Some of these results are doubtful; see the notes after them.", "structure": {"origin_choice": 2, "cell": {"a": 3.008, "c": 9.961}, "sites": [["Mg", "2c", 0.25, 0.25, 0.121], ["Fe", "2c", 0.25, 0.25, 0.426], ["Rh", "2c", 0.25, 0.25, 0.7151]], "relaxed_in": "r²SCAN", "starting_structure": "a calculated one from the Open Quantum Materials Database"}, "values": {"magnetic_order": "ferromagnetic", "kind_of_order_is_decided_in_this_method": true, "net_moment_μB_per_formula_unit": 3.52, "magnetisation_T": 0.91, "site_moments_μB": {"Mg": -0.04, "Fe": 3.18, "Rh": 0.62}, "spin_polarisation_at_fermi_level_percent": -4, "list_of_orders": [{"order": "parallel spins", "energy_meV_per_magnetic_atom": 0}, {"order": "spins opposed in none of the Fe–Fe pairs at 2.59 Å and half at 8.80 Å", "energy_meV_per_magnetic_atom": 6.4}, {"order": "spins opposed in none of the Fe–Fe pairs at 2.59 Å and all at 8.80 Å", "energy_meV_per_magnetic_atom": 22}, {"order": "spins opposed in 1/4 of the Fe–Fe pairs at 2.59 Å and 3/4 at 8.80 Å", "energy_meV_per_magnetic_atom": 202}, {"order": "spins opposed in all of the Fe–Fe pairs at 2.59 Å and none at 8.80 Å", "energy_meV_per_magnetic_atom": 340}]}, "ground_state": {"method": "r²SCAN", "program": "dft", "energy_above_hull_meV_per_atom": 39}, "notes_on_the_results": {"notes": ["By their coarse meshes of k-points, the list's energies can be several meV off.", "The polarisation is averaged over about 0.1 eV, and is negative since it favours the minority spin.", "This is the lowest state found from 11 collinear starts. The list's distances and energies, per Fe, are from rougher runs with fewer k-points, on the structure relaxed from parallel spins. With the two compared states relaxed and with the full k-points, the best other state of short period (spins opposed in none of the pairs at 2.59 Å and all at 8.80 Å) lies 10.6 meV per Fe higher. An order that turns over less often, as with two layers up and two down, or unevenly, as with one spin in four, lies closer to parallel spins, at +4.4 meV per Fe with the full k-points, but isn't counted as the best other state. The list leaves out further states, from +316 up.", "The best other state, which lay at +22 meV per Fe in the rougher runs, has relaxed into a structure that differs from the ground state's by a strain of up to 1.7% and shifts of up to 0.04 Å. A start with parallel spins that is relaxed from there reaches no clearly lower form."]}}